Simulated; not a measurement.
{"formula": "Sr2IrPd3Ga4", "space_group": "P-4m2", "property": "relaxed structure and formation energy", "method": {"name": "r²SCAN", "program": "dft", "known_error": "On alloys and other crystals with few anions or none in our tests, it missed measured formation enthalpies by 0.05 eV per atom and volumes by 1.5% on average. Its competing phases and elements may have used any of our builds. Put on one zero, their energies agreed within 0.13 meV per atom in nine of ten, but about one magnetic run in fifty ended in another state."}, "notes": ["A learned potential took the relaxation's first steps, and DFT finished it. No distortion of lower symmetry was looked for, except any that an order of spins or orbitals brings, so the crystal may be unstable against one.", "The values with spin–orbit coupling rest on a further run, with no atom moved. All the others leave it out.", "The hull is built from a list of measured and predicted phases of these elements, in the same method. Most of those were relaxed by a learned potential and then loosely by DFT, which in a few left the potential's cell as it was.", "In our tests the cohesive energies of 22 transition metals missed by 0.4 eV per atom on average, and a compound carries its elements' errors in proportion.", "The states at the Fermi level are averaged over about 0.1 eV.", "A label such as Pd1 counts that element's sites, in the structure's order.", "Our list of phases has no other structure of this formula, so none was compared."], "values": {"formation_energy_eV_per_atom": -0.726, "energy_above_hull_meV_per_atom": 20, "cohesive_energy_eV_per_atom": 4.16, "band_gap_eV": 0.0, "states_at_fermi_level_per_eV_per_atom": 0.41, "unenhanced_sommerfeld_coefficient_mJ_per_K2_per_mol_of_atoms": 0.97, "density_g_per_cm3": 8.18, "volume_Å3_per_atom": 19.59, "magnetic_order": "none", "formation_energy_with_spin_orbit_eV_per_atom": -0.72, "band_gap_with_spin_orbit_eV": 0.0, "states_at_fermi_level_with_spin_orbit_per_eV_per_atom": 0.42, "dimensions_of_bonding": 3, "is_polar": false, "nearest_neighbours_Å": {"Ir–Ga": 2.51, "Pd–Ga": 2.51, "Sr–Ga": 3.33}, "neighbours": {"Sr": "8 Ga (4 at 3.33 and 4 at 3.43 Å), 6 Pd at 3.34 Å and 2 Ir at 3.34 Å", "Ir": "4 Ga at 2.51 Å, 4 Pd at 3.08 Å and 4 Sr at 3.34 Å [distorted cuboctahedron]", "Pd1": "4 Ga at 2.51 Å, 4 Ir at 3.08 Å and 4 Sr at 3.34 Å [distorted cuboctahedron]", "Pd2": "5 Ga (4 at 2.56 and 1 at 2.58 Å) and 4 Sr at 3.34 Å", "Ga1 and Ga2": "4 Pd at 2.56 Å, 4 Ga at 3.08 Å and 4 Sr at 3.43 Å [distorted cuboctahedron]", "Ga3": "2 Ir at 2.51 Å, 3 Pd (2 at 2.51 and 1 at 2.58 Å) and 4 Sr at 3.33 Å"}, "lowest_mixture_of_other_formulas": [{"formula": "SrPd3Ga2", "space_group": "P6/mmm", "share_of_atoms": 0.6, "formation_energy_eV_per_atom": -0.812, "structure_is_from": "OQMD"}, {"formula": "SrIr2Ga2", "space_group": "Fddd", "share_of_atoms": 0.25, "formation_energy_eV_per_atom": -0.674, "structure_is_by_analogy": true}, {"formula": "SrGa2", "space_group": "P6/mmm", "share_of_atoms": 0.15, "formation_energy_eV_per_atom": -0.602, "structure_is_from": "the Materials Project"}], "energy_above_that_mixture_meV_per_atom": 20}, "structure": {"cell": {"a": 4.349, "c": 10.361}, "sites": [["Sr", "2g", 0, 0.5, 0.2446], ["Ir", "1a", 0, 0, 0], ["Pd", "1b", 0.5, 0.5, 0], ["Pd", "2g", 0, 0.5, 0.6302], ["Ga", "1c", 0.5, 0.5, 0.5], ["Ga", "1d", 0, 0, 0.5], ["Ga", "2g", 0, 0.5, 0.8788]], "relaxed_in": "r²SCAN", "before_relaxation": {"source": "a calculated one from the Alexandria database", "space_group": "P-4m2", "cell": {"a": 4.368, "c": 10.552}, "sites": [["Sr", "2g", 0, 0.5, 0.2431], ["Ir", "1a", 0, 0, 0], ["Pd", "1b", 0.5, 0.5, 0], ["Pd", "2g", 0, 0.5, 0.6318], ["Ga", "1c", 0.5, 0.5, 0.5], ["Ga", "1d", 0, 0, 0.5], ["Ga", "2g", 0, 0.5, 0.8778]]}}, "notes_on_the_results": {"notes": ["The formation energy is relative to fcc Sr (ferromagnetic in r²SCAN, unlike the real metal; the moments lower that metal by about 8 meV per Sr atom), fcc Ir, fcc Pd (ferromagnetic in r²SCAN, unlike the real metal; the moments lower that metal by about 10 meV per Pd atom) and α-Ga.", "No lower state came from starting with parallel spins."]}, "run_times": {"relaxation_and_ground_state": ["The learned potential PET-MAD, first guess at the structure, which DFT may not use (10 atoms): 15 s on 4 vCPUs (AMD EPYC).", "r²SCAN single point, 5 runs (10 atoms): from 13 s (192 k-points, light settings) to 26 s (192 k-points, spin-polarised, light settings) on 4 vCPUs (AMD EPYC), summing to 1.8 min.", "r²SCAN relaxation (10 atoms, 196 k-points, 6 steps): 33 s on 4 vCPUs (AMD EPYC).", "r²SCAN relaxation (10 atoms, 432 k-points, 5 steps): 19 s on 16 vCPUs (AMD EPYC).", "r²SCAN single point with band energies (10 atoms, 256 k-points, bands at 115 k-points): 16 s on 16 vCPUs (AMD EPYC).", "r²SCAN single point with density of states (10 atoms, 147 k-points, 1,176-point k-mesh for the density of states): 17 s on 16 vCPUs (AMD EPYC).", "r²SCAN+SOC single point with density of states (10 atoms, 147 k-points, 1,176-point k-mesh for the density of states): 51 s on 16 vCPUs (AMD EPYC).", "Together these used 38 vCPU-minutes."]}}